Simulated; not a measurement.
{"formula": "K2NpI2Cl4", "space_group": "C2/m", "property": "refractive index and optical absorption", "method": {"name": "r²SCAN+rVV10 by independent particles, moved to HSE06's gap, without excitons, local fields, phonons or spin–orbit coupling", "program": "dft", "known_error": "We have no test on magnets, and in our tests on 54 other crystals with direct gaps over 1.2 eV, it missed the refractive index measured below the gap by 3% on average."}, "notes": ["In a magnet one shift for all transitions is crude, and those within an ion's own shell, which colour many such crystals, are missing. With Np, spin–orbit coupling could lower the edge by anything from almost nothing to about 1.2 eV, and no value from this spectrum is corrected for that. If p, d or f levels of Np and I form a band edge, spin–orbit coupling mixes them, which can brighten a weak or forbidden transition, though not one that parity forbids, and can shrink the spread between polarisations. r²SCAN+rVV10 misplaces the f levels of Np, so the transitions from or to them are unreliable.", "Spin–orbit coupling, which is left out, splits a partly filled f shell, and may change the gap and this spectrum markedly.", "The onsets share the error of HSE06's gap. We have no test on such magnets, and in our tests on four magnetic dioxides of actinides HSE06 missed the measured gap by 0.3 eV on average.", "The remaining notes are on the crystal's structure and ground state.", "A partly filled 5f shell has several states in r²SCAN, and a calculation can end in one that is up to 0.1 eV per atom above the lowest, with another gap and another ranking of the magnetic orders. An order of the 5f electrons can distort a crystal far more here than it really does: in our tests it strained a cubic one by 3.5%.", "The ground state's moments on neptunium are the spins alone, without the orbital moments that spin–orbit coupling brings. The real moments on neptunium, and their order, may be quite different, or they may vanish.", "r²SCAN puts the filled 5f levels of neptunium too high and the empty ones too low, so the real gap may be much wider than r²SCAN's, as it was by 1.5 to 2 eV in our tests of three dioxides.", "With spin–orbit coupling a gap in r²SCAN+rVV10 is usually too narrow, so it needn't be nearer the real one than the gap without.", "r²SCAN+rVV10 can choose the wrong magnetic order, or give one to a crystal that really has none."], "caution": "The crystal's structure or ground state is in some doubt; see the notes after the results.", "structure": {"cell": {"a": 13.232, "b": 7.333, "c": 7.783, "beta": 124.66}, "sites": [["K", "4i", 0.2453, 0, 0.7957], ["Np", "2a", 0, 0, 0], ["I", "4i", 0.2649, 0, 0.362], ["Cl", "8j", 0.0537, 0.2473, 0.8243]], "relaxed_in": "r²SCAN+rVV10", "starting_structure": "a calculated one from the Alexandria database"}, "values": {"refractive_index_at_long_wavelengths": 1.82, "electronic_permittivity": 3.32, "refractive_index_at_589_nm": 1.88, "refractive_index_at_589_nm_by_polarisation": {"nearly perpendicular to the ac plane": 1.83, "at 14° from c": 1.85, "at 48° from a": 1.97}, "birefringence_at_long_wavelengths": 0.104, "birefringence_at_589_nm": 0.139, "abbe_number": 15, "onset_of_direct_absorption_at_1_per_μm_eV": 2.93, "onset_above_band_gap_eV": 0.2, "onset_of_direct_absorption_at_10_per_μm_eV": 3.36, "direct_absorption_at_589_nm_per_μm": 0, "efficiency_of_an_ideal_solar_cell_0.5_μm_thick_by_direct_absorption_percent": 5.1}, "ground_state": {"method": "r²SCAN+rVV10", "program": "dft", "energy_above_hull_meV_per_atom": 38, "magnetic_order": "antiferromagnetic", "kind_of_order_is_decided_in_this_method": false}, "notes_on_the_results": {"notes": ["Every transition is moved up by 1.12 eV, which makes the least direct gap 2.80 eV, as in HSE06. The band gap in HSE06 is 2.73 eV, and without phonons nothing is absorbed between the two.", "The transition across r²SCAN+rVV10's least direct gap is forbidden or nearly so: its Kane energy 2|p|²/m is under 0.01 eV. The first transition at that point whose mean Kane energy is 1 eV or more lies 2.62 eV higher.", "Some polarisation reaches 1 per μm at 2.84 eV, and at 3.21 eV all of them do, a spread of 0.37 eV. The first polarisation lies at 44° from a and the last at 26° from a, 63° apart. In between, the strongest absorption falls back to 0.97 per μm, at 3.14 eV.", "Up to 10 eV, the mean ε₂, smoothed by 0.1 eV, has 6 peaks, of which the lowest in energy and the most prominent are 0.94 at 3.4 eV, 2.0 at 4.5 eV, 3.0 at 5.6 eV and 5.2 at 8.5 eV.", "The mean indices, the absorption, its onsets and the efficiency are from n and k averaged over the three principal polarisations, whose permittivities are the eigenvalues of the complex tensor. The electronic permittivity is the mean of those eigenvalues in the static limit, and so needn't be the mean index squared.", "Sunlight (AM1.5G) offers 3.7 mA/cm² above the band gap of 2.73 eV, of which a film 500 nm thick on a mirror, with no reflection at its front, absorbs 2.3 by direct transitions. With only the radiative loss of a perfect absorber with that gap, a film's efficiency would be 5.1%.", "The remaining notes are on the crystal's structure and ground state.", "The crystal's relaxation began in space group I4/mmm with 9 atoms in the primitive cell, and didn't keep that symmetry.", "The magnetic order is undecided, since the lowest states are too close to rank with confidence.", "The gap depends on the order: in r²SCAN+rVV10, though on other k-points, another state, with a net moment of 3.0 μB per formula unit, has a gap that is about 0.1 eV narrower."]}, "run_times": {"this_property": ["HSE06 single point with band energies, 2 runs (18 atoms, 18 k-points, bands at 6 k-points, spin-polarised): 9.4 to 20 min each on 32 vCPUs (Intel Xeon).", "PBEsol+U single point (18 atoms, 4 k-points, spin-polarised): 4.4 min on 4 vCPUs (Intel Xeon).", "PBEsol+U single point (18 atoms, 4 k-points, spin-polarised): 12 s on 16 vCPUs (Intel Xeon).", "PBEsol+U search for the lowest filling of the orbitals (18 atoms, 4 k-points, spin-polarised, light settings): 4.1 min on 4 vCPUs (Intel Xeon).", "r²SCAN+rVV10 single point with independent-particle optics, 2 runs (18 atoms, 64 k-points, spin-polarised): 7.8 min (1 k-point for the optics, 61 empty bands) and 68 min (130 empty bands, k·p interpolation between the k-points) on 16 vCPUs (Intel Xeon).", "Together these used 37 vCPU-hours."]}}